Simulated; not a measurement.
{"formula": "Sc4CSe2", "space_group": "Cmmm", "property": "electric field gradients and quadrupole couplings", "method": {"name": "r²SCAN", "program": "dft", "known_error": "In our tests on 74 crystals, 83 quadrupole couplings of various elements lay typically 10% from the measured ones, and within 25% four times in five, though small ones can be far off."}, "notes": ["The gradients are for atoms at rest. Vzz is the tensor's principal value of largest size. A coupling is the size of eQVzz/h, for the isotope's tabulated quadrupole moment Q (Stone, IAEA, INDC(NDS)-0833, 2021). A site's number counts its element's sites in the structure's order."], "caution": "Some of these results are doubtful; see the notes after them.", "values": {"sites": {"Sc1": {"Vzz_1e21_V_per_m2": 1.19, "asymmetry": 0.5, "Vzz_axis": "along a", "isotope": "45Sc", "quadrupole_coupling_size_MHz": 6.3, "highest_NQR_line_MHz": 1.32}, "Sc2": {"Vzz_1e21_V_per_m2": -2.24, "asymmetry": 0.48, "Vzz_axis": "along b (towards a neighbouring C)", "isotope": "45Sc", "quadrupole_coupling_size_MHz": 11.9, "highest_NQR_line_MHz": 2.5}, "C": {"Vzz_1e21_V_per_m2": -0.74, "asymmetry": 0.24}, "Se": {"Vzz_1e21_V_per_m2": -1.58, "asymmetry": 0.61}}}, "structure": {"cell": {"a": 7.6, "b": 10.52, "c": 3.625}, "sites": [["Sc", "4g", 0.2995, 0, 0], ["Sc", "4j", 0, 0.286, 0.5], ["C", "2c", 0.5, 0, 0.5], ["Se", "4e", 0.25, 0.25, 0]], "relaxed_in": "r²SCAN", "starting_structure": "a calculated one from the Alexandria database"}, "ground_state": {"method": "r²SCAN", "program": "dft", "energy_above_hull_meV_per_atom": 87, "magnetic_order": "none"}, "notes_on_the_results": {"notes": ["At C and Se, a coarser mesh of k-points may change the gradient by up to a quarter, or by 0.04 × 10²¹ V/m² where it is small."]}, "run_times": {"this_property": ["r²SCAN single point with electric field gradients, 2 runs (7 atoms): 10 s (1,248 k-points) and 16 s (2,688 k-points) on 16 vCPUs (AMD EPYC)."]}}